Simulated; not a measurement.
{"formula": "Rb4Pu3HfTe8", "space_group": "R-3m", "property": "altermagnetism and spin splitting", "method": {"name": "r²SCAN+rVV10", "program": "dft", "known_error": "Its classing of a given order agreed with a second analysis for all 137 antiferromagnets in our tests, so it is as sure as the calculated order and structure."}, "notes": ["The values leave out spin–orbit coupling.", "The remaining notes are on the crystal's structure and ground state.", "A partly filled 5f shell has several states in r²SCAN, and a calculation can end in one that is up to 0.1 eV per atom above the lowest, with another gap and another ranking of the magnetic orders. In our tests, r²SCAN's volumes for metals with moments on plutonium ran from 6% too small to 10% too large.", "The moments on plutonium are the spins alone, without the orbital moment, which opposes the spin and is usually as large or larger. The real moments on plutonium, and their order, may be quite different, and in many such metals they vanish. With five 5f electrons plutonium's real moment is about 1 μB at most, and with six it is zero, so a larger spin here doesn't mean a larger real moment.", "r²SCAN+rVV10 can give a metal moments that are too large, or that the real one lacks, and can choose the wrong order."], "caution": "The crystal's structure or ground state is in some doubt; see the notes after the results.", "structure": {"cell": {"a": 9.064, "c": 25.181}, "sites": [["Rb", "3a", 0, 0, 0], ["Rb", "9e", 0.5, 0, 0], ["Pu", "9d", 0.5, 0, 0.5], ["Hf", "3b", 0, 0, 0.5], ["Te", "6c", 0, 0, 0.2365], ["Te", "18h", 0.1549, 0.8451, 0.5659]], "relaxed_in": "r²SCAN+rVV10", "starting_structure": "a calculated one from the Alexandria database"}, "values": {"is_altermagnet": false, "largest_spin_moment_within_a_sphere_μB": 5.16}, "ground_state": {"method": "r²SCAN+rVV10", "program": "dft", "energy_above_hull_meV_per_atom": 5, "magnetic_order": "antiferromagnetic"}, "notes_on_the_results": {"notes": ["In the calculated order, spins are parallel out to 7.85 Å, and opposed in all of the Pu–Pu pairs at 8.79 Å and in none at 9.06 Å. The real crystal's pattern can be another.", "It isn't an altermagnet, since a translation takes one spin's atoms to the other's, which makes the two spins' bands the same at every k-point. None of the orders that were searched is one.", "The remaining notes are on the crystal's structure and ground state.", "The ground state's Fermi level lies less than 0.1 eV above a gap of about 0.4 eV, with 2 electrons between them for every 32 atoms. DFT can miss strong correlation in the 5f bands of plutonium, so the real states at the Fermi level may be quite different.", "Spin–orbit coupling takes the ground state's density of states at the Fermi level from 0.54 to 0.93 per eV per atom. So large a change may come from a sharp peak, and is then unreliable."]}}